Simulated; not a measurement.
{"series": "A free film of monoclinic (P2₁/c) HfO2 with (001) faces, 8 layers of cations thick, bare", "what_changes": "the strain", "about": "These values are gathered from the members' own records, and the series may have further members that aren't given here. A pair of members is compared in the methods that have both. The methods disagree on it if two put it in opposite orders, each by more than any stated margin, and it's otherwise too close to tell if one is within that margin. Signs are counted likewise. A percentage is null where the mean size is within the margin. Agreement between methods doesn't show that they're right.", "quantities": [{"quantity": "the mean surface energy of its two faces, in J/m²", "methods_and_checks": ["Single points, in VASP unless another code is named, on r²SCAN+rVV10 structures that the learned potential PET-MAD searched, at 0 K with static nuclei. One-shot HSE06 is HSE06's energy and levels on r²SCAN+rVV10's orbitals, without self-consistency. r²SCAN+rVV10's bare surface energies, as means over Wulff shapes, against 17 measured on oxides, nearly all by calorimetry on powders: 28% off on average (our mark is 25%), and 7 are too large in size; the changes between them are 79% off (mark 50%), and 37 of 49 go the right way. This missed our marks. The measurements disagree too: monoclinic ZrO2 has 3.45 J/m² by its heat of solution (Radha et al., 2009), and 1.93 by that of adsorbing water (Drazin and Castro, 2015). r²SCAN+rVV10's shifts of the outer atoms, against 18 from diffraction on TiO2, Al2O3, MgO and ZnO: 64% off on average (our mark is 40%), and 12 are too large in size; 16 of 18 have the right sign. This missed our marks. A search with twice the effort, from another seed, found a lower form, by over 0.02 J/m², in 0 of 40 bare films that keep their phase. The largest gain was 0.00 J/m², or 0% of their mean surface energy. The records give the forms so found, but a film with no such start may have missed as much."], "members": [{"member": "at its crystal's own lattice", "r²SCAN+rVV10": 2.039, "r²SCAN": 1.773, "PBEsol": 1.702, "LDA": 1.985, "one-shot HSE06": 1.621, "HSE06": 1.616}, {"member": "with its lattice free", "r²SCAN+rVV10": 1.89, "r²SCAN": 1.633, "PBEsol": 1.568, "LDA": 1.817, "one-shot HSE06": 1.461, "HSE06": 1.456}], "agreement": {"margin": 0.02, "all methods": {"on_each_member's_sign": {"agree": 2, "disagree": 0}, "on_each_pair's_order": {"agree": 1, "disagree": 0}}, "r²SCAN against r²SCAN+rVV10": {"on_each_member's_sign": {"agree": 2, "disagree": 0}, "on_each_pair's_order": {"agree": 1, "disagree": 0}, "mean_difference": -0.262, "mean_absolute_difference_as_percent_of_the_mean_size": 13.3, "mean_absolute_difference_in_changes_between_members_as_percent_of_their_mean_size": 6.0}, "PBEsol against r²SCAN+rVV10": {"on_each_member's_sign": {"agree": 2, "disagree": 0}, "on_each_pair's_order": {"agree": 1, "disagree": 0}, "mean_difference": -0.33, "mean_absolute_difference_as_percent_of_the_mean_size": 16.8, "mean_absolute_difference_in_changes_between_members_as_percent_of_their_mean_size": 10.1}, "LDA against r²SCAN+rVV10": {"on_each_member's_sign": {"agree": 2, "disagree": 0}, "on_each_pair's_order": {"agree": 1, "disagree": 0}, "mean_difference": -0.0635, "mean_absolute_difference_as_percent_of_the_mean_size": 3.2, "mean_absolute_difference_in_changes_between_members_as_percent_of_their_mean_size": 12.8}, "one-shot HSE06 against r²SCAN+rVV10": {"on_each_member's_sign": {"agree": 2, "disagree": 0}, "on_each_pair's_order": {"agree": 1, "disagree": 0}, "mean_difference": -0.423, "mean_absolute_difference_as_percent_of_the_mean_size": 21.6, "mean_absolute_difference_in_changes_between_members_as_percent_of_their_mean_size": 7.4}, "HSE06 against r²SCAN+rVV10": {"on_each_member's_sign": {"agree": 2, "disagree": 0}, "on_each_pair's_order": {"agree": 1, "disagree": 0}, "mean_difference": -0.428, "mean_absolute_difference_as_percent_of_the_mean_size": 21.8, "mean_absolute_difference_in_changes_between_members_as_percent_of_their_mean_size": 7.4}}}, {"quantity": "the film's energy over the compound's usual crystal, in meV per cation", "methods_and_checks": ["Single points, in VASP unless another code is named, on r²SCAN+rVV10 structures that the learned potential PET-MAD searched, at 0 K with static nuclei. One-shot HSE06 is HSE06's energy and levels on r²SCAN+rVV10's orbitals, without self-consistency. r²SCAN+rVV10's bare surface energies, as means over Wulff shapes, against 17 measured on oxides, nearly all by calorimetry on powders: 28% off on average (our mark is 25%), and 7 are too large in size; the changes between them are 79% off (mark 50%), and 37 of 49 go the right way. This missed our marks. The measurements disagree too: monoclinic ZrO2 has 3.45 J/m² by its heat of solution (Radha et al., 2009), and 1.93 by that of adsorbing water (Drazin and Castro, 2015). r²SCAN+rVV10's shifts of the outer atoms, against 18 from diffraction on TiO2, Al2O3, MgO and ZnO: 64% off on average (our mark is 40%), and 12 are too large in size; 16 of 18 have the right sign. This missed our marks. A search with twice the effort, from another seed, found a lower form, by over 0.02 J/m², in 0 of 40 bare films that keep their phase. The largest gain was 0.00 J/m², or 0% of their mean surface energy. The records give the forms so found, but a film with no such start may have missed as much."], "members": [{"member": "at its crystal's own lattice", "r²SCAN+rVV10": 419.4, "r²SCAN": 364.7, "PBEsol": 350.0, "LDA": 408.4, "one-shot HSE06": 333.4, "HSE06": 332.5}, {"member": "with its lattice free", "r²SCAN+rVV10": 388.7, "r²SCAN": 335.8, "PBEsol": 322.6, "LDA": 373.8, "one-shot HSE06": 300.4, "HSE06": 299.4}], "agreement": {"margin": 3.0, "all methods": {"on_each_member's_sign": {"agree": 2, "disagree": 0}, "on_each_pair's_order": {"agree": 1, "disagree": 0}}, "r²SCAN against r²SCAN+rVV10": {"on_each_member's_sign": {"agree": 2, "disagree": 0}, "on_each_pair's_order": {"agree": 1, "disagree": 0}, "mean_difference": -53.8, "mean_absolute_difference_as_percent_of_the_mean_size": 13.3, "mean_absolute_difference_in_changes_between_members_as_percent_of_their_mean_size": 5.9}, "PBEsol against r²SCAN+rVV10": {"on_each_member's_sign": {"agree": 2, "disagree": 0}, "on_each_pair's_order": {"agree": 1, "disagree": 0}, "mean_difference": -67.7, "mean_absolute_difference_as_percent_of_the_mean_size": 16.8, "mean_absolute_difference_in_changes_between_members_as_percent_of_their_mean_size": 10.7}, "LDA against r²SCAN+rVV10": {"on_each_member's_sign": {"agree": 2, "disagree": 0}, "on_each_pair's_order": {"agree": 1, "disagree": 0}, "mean_difference": -12.9, "mean_absolute_difference_as_percent_of_the_mean_size": 3.2, "mean_absolute_difference_in_changes_between_members_as_percent_of_their_mean_size": 12.7}, "one-shot HSE06 against r²SCAN+rVV10": {"on_each_member's_sign": {"agree": 2, "disagree": 0}, "on_each_pair's_order": {"agree": 1, "disagree": 0}, "mean_difference": -87.2, "mean_absolute_difference_as_percent_of_the_mean_size": 21.6, "mean_absolute_difference_in_changes_between_members_as_percent_of_their_mean_size": 7.5}, "HSE06 against r²SCAN+rVV10": {"on_each_member's_sign": {"agree": 2, "disagree": 0}, "on_each_pair's_order": {"agree": 1, "disagree": 0}, "mean_difference": -88.1, "mean_absolute_difference_as_percent_of_the_mean_size": 21.8, "mean_absolute_difference_in_changes_between_members_as_percent_of_their_mean_size": 7.8}}}, {"quantity": "the film's gap, in eV", "methods_and_checks": ["Single points, in VASP unless another code is named, on r²SCAN+rVV10 structures that the learned potential PET-MAD searched, at 0 K with static nuclei. One-shot HSE06 is HSE06's energy and levels on r²SCAN+rVV10's orbitals, without self-consistency. The crystals' ionisation energies in HSE06, one-shot or self-consistent, against 9 from photoemission on oxides and GaN: 7% off on average (our mark is 10%), and 3 are too large in size; the changes between them are 71% off (mark 50%), and 24 of 27 go the right way. This missed our marks. A search with twice the effort, from another seed, found a lower form, by over 0.02 J/m², in 0 of 40 bare films that keep their phase. The largest gain was 0.00 J/m², or 0% of their mean surface energy. The records give the forms so found, but a film with no such start may have missed as much. One-shot gaps are wider than self-consistent ones by 10% in TiO2, 32% in CeO2, and within 5% of them in our other compounds that had both."], "members": [{"member": "at its crystal's own lattice", "r²SCAN+rVV10": 4.18, "one-shot HSE06": 5.39, "HSE06": 5.25}, {"member": "with its lattice free", "r²SCAN+rVV10": 4.46, "one-shot HSE06": 5.69, "HSE06": 5.56}], "agreement": {"margin": 0.05, "all methods": {"on_each_member's_sign": {"agree": 2, "disagree": 0}, "on_each_pair's_order": {"agree": 1, "disagree": 0}}, "one-shot HSE06 against r²SCAN+rVV10": {"on_each_member's_sign": {"agree": 2, "disagree": 0}, "on_each_pair's_order": {"agree": 1, "disagree": 0}, "mean_difference": 1.22, "mean_absolute_difference_as_percent_of_the_mean_size": 28.2, "mean_absolute_difference_in_changes_between_members_as_percent_of_their_mean_size": 7.1}, "HSE06 against r²SCAN+rVV10": {"on_each_member's_sign": {"agree": 2, "disagree": 0}, "on_each_pair's_order": {"agree": 1, "disagree": 0}, "mean_difference": 1.08, "mean_absolute_difference_as_percent_of_the_mean_size": 25.1, "mean_absolute_difference_in_changes_between_members_as_percent_of_their_mean_size": 10.7}}}, {"quantity": "the crystal's ionisation energy through the film's faces, as their mean, in eV", "methods_and_checks": ["Single points, in VASP unless another code is named, on r²SCAN+rVV10 structures that the learned potential PET-MAD searched, at 0 K with static nuclei. One-shot HSE06 is HSE06's energy and levels on r²SCAN+rVV10's orbitals, without self-consistency. The crystals' ionisation energies in HSE06, one-shot or self-consistent, against 9 from photoemission on oxides and GaN: 7% off on average (our mark is 10%), and 3 are too large in size; the changes between them are 71% off (mark 50%), and 24 of 27 go the right way. This missed our marks. A search with twice the effort, from another seed, found a lower form, by over 0.02 J/m², in 0 of 40 bare films that keep their phase. The largest gain was 0.00 J/m², or 0% of their mean surface energy. The records give the forms so found, but a film with no such start may have missed as much. One-shot gaps are wider than self-consistent ones by 10% in TiO2, 32% in CeO2, and within 5% of them in our other compounds that had both."], "members": [{"member": "at its crystal's own lattice", "r²SCAN+rVV10": 7.75, "one-shot HSE06": 8.49, "HSE06": 8.47}, {"member": "with its lattice free", "r²SCAN+rVV10": 7.93, "one-shot HSE06": 8.67, "HSE06": 8.66}], "agreement": {"margin": 0.05, "all methods": {"on_each_member's_sign": {"agree": 2, "disagree": 0}, "on_each_pair's_order": {"agree": 1, "disagree": 0}}, "one-shot HSE06 against r²SCAN+rVV10": {"on_each_member's_sign": {"agree": 2, "disagree": 0}, "on_each_pair's_order": {"agree": 1, "disagree": 0}, "mean_difference": 0.74, "mean_absolute_difference_as_percent_of_the_mean_size": 9.4, "mean_absolute_difference_in_changes_between_members_as_percent_of_their_mean_size": 0.0}, "HSE06 against r²SCAN+rVV10": {"on_each_member's_sign": {"agree": 2, "disagree": 0}, "on_each_pair's_order": {"agree": 1, "disagree": 0}, "mean_difference": 0.725, "mean_absolute_difference_as_percent_of_the_mean_size": 9.2, "mean_absolute_difference_in_changes_between_members_as_percent_of_their_mean_size": 5.6}}}]}